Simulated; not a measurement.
{"formula": "La2YbNiPt2Pb3", "space_group": "Amm2", "property": "relaxed structure and formation energy", "method": {"name": "r²SCAN", "program": "our DFT code", "known_error": "On alloys and other crystals with few anions or none in our tests, it missed measured formation enthalpies by 0.05 eV per atom and volumes by 1.5% on average. Its competing phases and elements may have used any of our builds. Put on one zero, their energies agreed within 0.13 meV per atom in nine of ten, but about one magnetic run in fifty ended in another state."}, "notes": ["A learned potential took the relaxation's first steps, and DFT finished it. No distortion of lower symmetry was looked for, except any that an order of spins or orbitals brings, so the crystal may be unstable against one.", "The hull is built from a list of measured and predicted phases of these elements, in the same method. Most of those were relaxed by a learned potential and then loosely by DFT, which in a few left the potential's cell as it was.", "In our tests the cohesive energies of 22 transition metals missed by 0.4 eV per atom on average, and a compound carries its elements' errors in proportion.", "Without spin–orbit coupling, which lowers free atoms of Tl, Pb, Bi and Po, the cohesive energy is too high.", "The states at the Fermi level are averaged over about 0.1 eV.", "A label such as Pb1 counts that element's sites, in the structure's order.", "Our list of phases has no other structure of this formula, so none was compared.", "r²SCAN binds trivalent Yb too weakly, by about 0.6 eV for each Yb atom beyond its usual error, and divalent YbCl₂ by 0.4, in our tests against measurement. It also puts Yb's filled 4f levels too high, which narrows the gap of a compound of divalent Yb or closes it."], "caution": "Some of these results are doubtful; see the notes after them.", "values": {"formation_energy_eV_per_atom": -0.83, "energy_above_hull_meV_per_atom": 4, "cohesive_energy_eV_per_atom": 4.65, "band_gap_eV": 0.0, "states_at_fermi_level_per_eV_per_atom": 0.78, "unenhanced_sommerfeld_coefficient_mJ_per_K2_per_mol_of_atoms": 1.84, "density_g_per_cm3": 11.89, "volume_Å3_per_atom": 23.61, "magnetic_order": "antiferromagnetic", "kind_of_order_is_decided_in_this_method": false, "net_moment_μB_per_formula_unit": 0.0, "formation_energy_with_spin_orbit_eV_per_atom": -0.819, "band_gap_with_spin_orbit_eV": 0.0, "states_at_fermi_level_with_spin_orbit_per_eV_per_atom": 1.0, "dimensions_of_bonding": 3, "is_polar": true, "nearest_neighbours_Å": {"Ni–Pb": 2.76, "Pt–Pb": 2.97, "Yb–Pt": 3.09, "La–Pt": 3.1}, "neighbours": {"La": "4 Pt at 3.10 Å, 1 Ni at 3.24 Å, 6 Pb (2 at 3.35, 2 at 3.47 and 2 at 3.50 Å) and 4 La (2 at 4.03 and 2 at 4.07 Å)", "Yb": "4 Pt at 3.09 Å, 1 Ni at 3.20 Å and 6 Pb (2 at 3.32 and 4 at 3.40 Å)", "Ni": "6 Pb (4 at 2.76 and 2 at 2.80 Å), 1 Yb at 3.20 Å and 2 La at 3.24 Å", "Pt": "3 Pb (1 at 2.97, 1 at 2.98 and 1 at 3.07 Å), 2 Yb at 3.09 Å and 4 La at 3.10 Å", "Pb1": "2 Ni at 2.80 Å, 2 Pt at 2.97 Å, 2 Yb at 3.32 Å, 2 Pb at 3.36 Å and 4 La at 3.47 Å", "Pb2": "2 Ni at 2.76 Å, 2 Pt at 2.98 and 3.07 Å, 2 Pb at 3.24 and 3.36 Å, 4 La (2 at 3.35 and 2 at 3.50 Å) and 2 Yb at 3.40 Å"}, "lowest_mixture_of_other_formulas": [{"formula": "La3NiPt2Pb3", "space_group": "P-62m", "share_of_atoms": 0.667, "formation_energy_eV_per_atom": -0.882, "structure_is_by_analogy": true}, {"formula": "Yb3Pt2Pb3", "space_group": "P-62m", "share_of_atoms": 0.296, "formation_energy_eV_per_atom": -0.828, "structure_is_by_analogy": true}, {"formula": "Ni", "share_of_atoms": 0.037}], "energy_above_that_mixture_meV_per_atom": 4}, "structure": {"cell": {"a": 4.025, "b": 13.533, "c": 7.802}, "sites": [["La", "4d", 0, 0.2072, 0], ["Yb", "2a", 0, 0, 0.3822], ["Ni", "2a", 0, 0, 0.793], ["Pt", "4e", 0.5, 0.1654, 0.2927], ["Pb", "2b", 0.5, 0, 0.0432], ["Pb", "4e", 0.5, 0.1195, 0.6665]], "relaxed_in": "r²SCAN", "before_relaxation": {"source": "a calculated one from the Open Quantum Materials Database", "space_group": "Amm2", "cell": {"a": 4, "b": 13.711, "c": 7.874}, "sites": [["La", "4d", 0, 0.2068, 0], ["Yb", "2a", 0, 0, 0.3828], ["Ni", "2a", 0, 0, 0.7954], ["Pt", "4e", 0.5, 0.1676, 0.2918], ["Pb", "2b", 0.5, 0, 0.0469], ["Pb", "4e", 0.5, 0.1198, 0.665]]}}, "notes_on_the_results": {"notes": ["The values with spin–orbit coupling rest on a further run, with no atom moved and the spins started along c. All the others leave it out. In our tests on six compounds, our DFT code and VASP differed by 0.01 eV per atom on average in the coupling's effect on the formation energy. The coupling's change in the states at the Fermi level is only rough, above all near a band's edge, since its tetrahedra aren't corrected for the bands' curvature. The states vary steeply with energy near the Fermi level, so their average can be far from the density at that level itself.", "The formation energy is relative to double hcp La, fcc Yb, ferromagnetic fcc Ni, fcc Pt and fcc Pb.", "The magnetic order is undecided, since the lowest states are too close to rank with confidence. DFT often gives a metal weak moments that the real one lacks, so this one's may not be real.", "Spin–orbit coupling's change in the states at the Fermi level is so large that it may come from a sharp peak in the density of states, and is then unreliable.", "Spin–orbit coupling takes its largest spin moment from 0.24 to 0.16 μB."]}, "run_times": {"relaxation_and_ground_state": ["The learned potential PET-OMat, first guess at the structure, which DFT may not use (9 atoms): 9 s on 4 vCPUs (AMD EPYC).", "Our DFT code, r²SCAN single point, 7 runs (9 atoms): from 9 s (168 k-points, light settings) to 35 s (54 k-points, spin-polarised) on 4 vCPUs, summing to 2.3 min.", "Our DFT code, r²SCAN single point, 8 runs (spin-polarised): from 21 s (9 atoms, 420 k-points) to 69 s (9 atoms, 320 k-points, light settings) on 16 vCPUs, summing to 5.1 min.", "Our DFT code, r²SCAN relaxation (9 atoms, 180 k-points, spin-polarised, 7 steps): 11 min on 16 vCPUs (Intel Xeon).", "Our DFT code, r²SCAN single point (9 atoms, 480 k-points, spin-polarised): 22 min on 16 vCPUs (Intel Xeon).", "Our DFT code, r²SCAN single point with band energies (18 atoms, 240 k-points, bands at 168 k-points, spin-polarised): 4.3 min on 16 vCPUs (Intel Xeon).", "Our DFT code, r²SCAN single point with density of states (18 atoms, 48 k-points, 384-point k-mesh for the density of states, spin-polarised): 47 s on 16 vCPUs (AMD EPYC).", "Our DFT code, r²SCAN+SOC single point with density of states (18 atoms, 48 k-points, 384-point k-mesh for the density of states): 3.0 min on 16 vCPUs (AMD EPYC).", "Together these used 13 vCPU-hours."]}}